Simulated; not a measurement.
{"title": "Selective deposition: binding and first reactions of Mo(NMe₂)₄ [tetrakis(dimethylamido)molybdenum] on bare W(110)", "notation": "A star marks what is bound to the surface. NMe₂ is dimethylamido.", "series": [{"series": "Selective deposition: Mo(NMe₂)₄ [tetrakis(dimethylamido)molybdenum] on each surface", "what_changes": "the surface"}, {"series": "Selective deposition: each precursor on bare W(110)", "what_changes": "the precursor"}], "method": {"slab": "The slab was cut from the bulk crystal, with 4 atomic layers. The lowest 2 are held at the bulk's places. For this record DFT relaxed all but the 32 held atoms of the slab's 64 (W₆₄), in a periodic cell of 10.95 by 10.95 Å at 109° (1.13 nm²) that is 27.5 Å high.", "dft": "Plane-wave PAW DFT, with a cutoff of 510 eV (around which the plane waves fade out), a 3×3 mesh of k-points centred on Γ, Gaussian smearing of 0.2 eV and a dipole correction. Each gas is one molecule in a box, at the same cutoff. Structures were converged on r²SCAN+rVV10's own forces, to 0.03 eV/Å unless a doubt says otherwise, by our optimiser, in which a learned potential only chooses the next point. Each energy is then a single point with a search for lower electronic states, magnetic ones included. The values in optB88-vdW, rev-vdW-DF2 and RPBE are such single points on r²SCAN+rVV10's structures, and not those methods' own minima or saddles. RPBE has no dispersion term, so can put a state that dispersion binds, as it does a large adsorbed molecule, far too high.", "search_for_poses": "Poses of the whole molecule were proposed by the learned potential PET-MAD-S 1.6.0 and another learned potential, from 240 starts and by brief heating. DFT relaxed 6 of the lowest. The bound state is the lowest that stayed whole, of those and of the reactions' own starts, and a lower one may exist.", "search_for_reactions": "The sorts of reaction were chosen by rule, from the molecule's groups and the face's sites. Each was searched with the potential PET-MAD (PET-MAD-S 1.6, learned from r²SCAN without spin), with D3(BJ) added, from many docked starts at a few sites of each kind and from the lowest poses, by climbing from half-made bonds and by driving them. DFT followed the likeliest paths of the likeliest sorts, going by their tops and by how firmly their products are held. A product is its own path's, and a lower one may lie at another site. A saddle has a negative curvature in DFT, and was followed down on both sides. No barrier was searched for between the gas, the bound state and a path's own start. A lower path, or another reaction altogether, may exist.", "warnings": "The optimiser's points go through the program's interface for dynamics, which can warn of a trajectory's energy whenever the search jumps to an unrelated structure. A real change of electronic state at a given structure shows against its single point, and is then listed as a doubt.", "states": "All of these are r²SCAN+rVV10's, unless a key names another method. An atom's number is its place in the cell, and a bonded neighbour is any atom within about 1.3 times the sum of the covalent radii, which at a saddle can be a mere contact. Energies count from the surface before the step, with any arriving gas far away. An imaginary wavenumber is from DFT's curvature along a direction that the optimiser's model gave, so its size is a lower limit. Where a molecule has no bound empty level, its LUMO is a state of its box. A d band's centre is taken from 10 eV below the Fermi level to 5 eV above. The dipole is the whole cell's, and is positive where its positive end is on top. Positions are those of the molecule and the atoms that hold it, with the vacuum along +z."}, "known_errors": ["This method's transition states missed our check against measurements: r²SCAN+rVV10 put 18 of 19, mostly of small molecules on silicon and metals, lower against the gas than experiments do, and was off by 0.38 eV on average (76% of their mean size, or 3.7 decades in a rate at 250 °C), and rev-vdW-DF2 by 0.30 eV (59%). A second check judged r²SCAN+rVV10's mean errors by pass marks that we fixed beforehand. Its measurements are mostly of small molecules, and its desorptions mostly of weakly bound ones, near 200 K. The 55 free-energy barriers to desorption from metals were 22% off, mostly too high, which passes, but is no better than guessing one value for all (rev-vdW-DF2 was 30% off, mostly too low, and misses). Without Au and Ag r²SCAN+rVV10's error is 32%, which would miss. The 31 on bare oxides and graphite were 18% off, which passes (rev-vdW-DF2 was 29% off, and misses). The 20 prefactors of desorption were 1.5 decades off, mostly too high, which only just passes, but is no better than guessing one value for all. The 16 free-energy barriers to a first reaction on metals were 26% off, mostly too low, which misses (rev-vdW-DF2 was 26% off, mostly too low, and misses). The 14 free-energy barriers to a layer's decomposition on metals were 51% off, mostly too high, which misses, and is no better than guessing one value for all (rev-vdW-DF2 was 50% off, and misses). The worst was four times too high, in a perfect layer that left its fragments no free site, and 3 more layers gave no value. The 10 chances that a precursor reacts at a collision were 4.2 decades off, too high in 8, which misses, and is no better than guessing one value for all (rev-vdW-DF2 was 4.0 decades off, too high in 8, and misses). About half of those references are our estimates from the dose that saturates a face, whereas the calculation is for its best site. The 12 chances that H₂ or CH₄ reacts at a collision with a metal were 1.6 decades off, too high in 12, which passes (rev-vdW-DF2 was 1.0 decades off, too high in 10, and passes). The 43 full layers' densities were 27% off, which misses. On metals the outcome was right for 42 of 43 molecules that react on heating, and 18 of 27 that leave whole, which misses. Another 5 of its slowest cases hadn't ended. No rate was checked for a precursor of Mo, Ru or Hf, on a native oxide, or for any precursor on a layer.", "In r²SCAN+rVV10, 39 bound states moved by 0.02 eV on average (1% of the binding), and by 0.2 eV at most. The tops of 34 fastest reactions moved by 0.11 eV (11% of the barrier): four were lower by 0.1 to 0.5 eV, and three were higher, the worst by 0.8 and 1.2 eV. Once a slower reaction's top fell by 0.5 eV, which made it the fastest. Both searches share their potentials and their rules for sites, so they can miss the same path.", "Outside the rates, energies are electronic ones, extrapolated to no smearing, with no zero-point, thermal or entropy terms and no spin–orbit coupling. They hold for this slab and coverage, and the slab's size wasn't varied for this case.", "The face is one ideal slab, without steps, defects or impurities other than any that its description names, and it carries one such molecule in each cell.", "These are calculated steps on ideal slabs, and no forecast of whether or where a film grows, even where the methods agree. A rule that we built on such steps called 22 of 50 published cases of selective deposition rightly (44%), where always saying “no selectivity” gets 25."], "doubts": ["Some of these results are doubtful; see the notes after them."], "binding": {"value": {"quantity": "adsorption energy, which is negative where it binds. With its sign turned it's the barrier to desorption, if none lies in the way of adsorption", "eV": {"r²SCAN+rVV10": -4.86, "optB88-vdW": -4.21, "rev-vdW-DF2": -4.29, "RPBE": -0.71}, "agreement": "The slab's 3 methods with dispersion agree on the sign, and span 0.65 eV, or 13% of r²SCAN+rVV10's value. RPBE, without dispersion, has the same sign as r²SCAN+rVV10."}, "relaxed_poses_above_the_lowest_in_r²SCAN+rVV10_eV": "0.00 (it reacted), 2.06, 2.33, 2.35, 2.82 (it reacted), 2.92. These are the relaxations' own energies, before any search for a lower magnetic state.", "held_by": "4 bonds between its Mo and the face's W and 3 bonds between its N and the face's W", "shortest_distances_Å": {"its Mo to the face's W": 2.62, "its N to the face's W": 2.16}, "its_most_stretched_bond": "Mo–N, by 22%", "states": {"the surface alone": {"bonded_neighbours_Å": {"W52": "10 W at 2.68 to 3.16", "W53": "10 W at 2.68 to 3.16"}, "bader_charges_e": {"W52": -0.06, "W53": -0.06}, "work_function_eV": 4.99, "d_band_centres_from_the_fermi_level_eV": {"W52": -0.2, "W53": -0.2}, "dipole_e_Å": 0.06}, "the free molecule": {"bonded_neighbours_Å": {"Mo65": "N67 1.94, N94 1.94, N76 1.94, N85 1.94"}, "bader_charges_e": {"Mo65": 1.87}, "homo_lumo_gap_eV": {"r²SCAN+rVV10": 1.8}}, "the bound molecule": {"bonded_neighbours_Å": {"W52": "Mo65 2.62, 10 W at 2.70 to 3.25", "W53": "N94 2.17, 10 W at 2.74 to 3.25, Mo65 2.79", "Mo65": "N67 1.98, N94 2.19, N76 2.36, N85 2.37, C66 2.59, W52 2.62, W53 2.79, W49 3.00, W56 3.00"}, "bader_charges_e": {"W52": 0.02, "W53": 0.28, "Mo65": 1.12, "sum over the atoms from the gas": -1.05}, "work_function_eV": 3.04, "dipole_e_Å": 1.27}}, "vibrations": {"method": "r²SCAN+rVV10, harmonic, with imaginary wavenumbers written as negative", "moving_atoms": "C8H24MoN4", "zero_point_energy_less_the_reactants_eV": 0.08, "wavenumbers_per_cm": [3117, 3113, 3052, 3021, 3021, 3013, 3008, 2998, 2997, 2986, 2981, 2970, 2961, 2958, 2955, 2952, 2950, 2941, 2921, 2921, 2916, 2883, 2881, 2850, 1541, 1528, 1505, 1488, 1483, 1481, 1471, 1467, 1459, 1457, 1454, 1448, 1445, 1437, 1433, 1432, 1426, 1423, 1418, 1412, 1407, 1390, 1387, 1387, 1255, 1189, 1189, 1179, 1176, 1150, 1141, 1141, 1124, 1119, 1102, 1101, 1090, 1083, 1083, 1067, 1061, 1004, 997, 996, 937, 916, 910, 905, 614, 579, 558, 505, 499, 497, 451, 437, 433, 398, 394, 369, 328, 318, 299, 290, 278, 259, 255, 247, 245, 245, 232, 228, 225, 206, 199, 199, 186, 155, 142, 127, 120, 111, 93, 83, 72, 69, 55]}, "positions_Å": "W49 3.65 5.12 12.84; W52 4.55 2.56 12.68; W53 6.43 5.22 12.74; W56 7.26 2.56 12.84; Mo65 5.38 3.75 14.86; C66 4.94 3.11 17.33; N67 4.49 2.49 16.11; C68 3.68 1.33 16.34; H69 5.55 2.44 17.95; H70 4.10 3.47 17.95; H71 5.57 4.00 17.13; H72 3.37 0.89 15.39; H73 2.77 1.59 16.91; H74 4.22 0.57 16.92; C75 3.13 6.20 15.79; N76 3.37 4.98 14.98; C77 2.30 4.08 15.45; H78 3.49 6.07 16.82; H79 2.05 6.39 15.83; H80 3.58 7.09 15.36; H81 1.31 4.52 15.23; H82 2.37 3.09 14.98; H83 2.35 3.93 16.54; C84 8.45 2.44 15.78; N85 7.22 2.26 14.98; C86 6.73 0.95 15.45; H87 8.99 1.49 15.82; H88 9.14 3.16 15.35; H89 8.22 2.74 16.82; H90 7.47 0.17 15.22; H91 5.78 0.69 14.98; H92 6.58 0.95 16.54; C93 8.00 5.44 15.44; N94 6.65 5.53 14.88; C95 6.11 6.78 15.44; H96 8.60 4.71 14.88; H97 7.99 5.12 16.50; H98 8.50 6.41 15.39; H99 5.22 7.10 14.88; H100 6.86 7.58 15.38; H101 5.81 6.67 16.49"}, "reactions": [{"sort": "scission of one of its C–H bonds", "equation": "Mo(NMe₂)₄ → C₈H₂₃MoN₄* + H*, by C–H scission", "reacting_bonds": {"where_the_path's_search_began": "at a C bonded to three H and one N, over one W atom", "bonds_to_break": ["C95–H99"], "pairs_that_the_search_drew_together": ["H99–W54", "C95–W54"]}, "outcome": "One saddle was found on the path.", "doubts": ["Some of these results are doubtful; see the notes after them."], "values": [{"quantity": "barrier, from the bound molecule to the highest saddle", "eV": {"r²SCAN+rVV10": 0.47, "optB88-vdW": 0.56, "rev-vdW-DF2": 0.47, "RPBE": 0.52}, "agreement": "The slab's 3 methods with dispersion span 0.09 eV, or 19% of r²SCAN+rVV10's value."}, {"quantity": "energy of the highest saddle, from the reactants apart", "eV": {"r²SCAN+rVV10": -4.39, "optB88-vdW": -3.64, "rev-vdW-DF2": -3.82, "RPBE": -0.19}, "agreement": "The slab's 3 methods with dispersion agree on the sign, and span 0.75 eV, or 17% of r²SCAN+rVV10's value. RPBE, without dispersion, has the same sign as r²SCAN+rVV10."}, {"quantity": "reaction energy with all the products on the surface, from the reactants apart", "eV": {"r²SCAN+rVV10": -6.15, "optB88-vdW": -5.16, "rev-vdW-DF2": -5.38, "RPBE": -1.7}, "agreement": "The slab's 3 methods with dispersion agree on the sign, and span 0.99 eV, or 16% of r²SCAN+rVV10's value. RPBE, without dispersion, has the same sign as r²SCAN+rVV10."}], "notes": ["In the potential, 2 of the 38 paths that were found reached the product with no saddle."], "states": [{"state": "the path's start", "is": "a minimum", "energy_eV": -4.86, "lengths_Å": {"C95–H99": 1.1, "H99–W54": 2.33, "C95–W54": 3.03}, "bonded_neighbours_Å": {"W54": "10 W at 2.66 to 3.23", "C95": "H100 1.10, H99 1.10, H101 1.10, N94 1.47", "H99": "C95 1.10"}, "bader_charges_e": {"W54": -0.04, "C95": 0.33, "H99": -0.03, "sum over the atoms from the gas": -1.05}, "work_function_eV": 3.04, "dipole_e_Å": 1.27, "other_bonds_since_the_reactants": "W49–Mo65, W49–N76, W52–Mo65, W53–Mo65, W53–N94, W56–Mo65 and W56–N85 formed, and Mo65–N76 and Mo65–N85 parted"}, {"state": "the saddle", "is": "a saddle", "energy_eV": -4.39, "lengths_Å": {"C95–H99": 1.44, "H99–W54": 1.81, "C95–W54": 2.34}, "imaginary_wavenumber_per_cm": 1220, "bonded_neighbours_Å": {"W54": "H99 1.81, C95 2.34, 10 W at 2.70 to 3.25", "C95": "H101 1.10, H100 1.11, N94 1.45, W54 2.34", "H99": "W54 1.81"}, "bader_charges_e": {"W54": 0.19, "C95": 0.1, "H99": -0.1, "sum over the atoms from the gas": -1.31}, "work_function_eV": 3.08, "dipole_e_Å": 1.24, "other_bonds_since_the_reactants": "W49–Mo65, W49–N76, W52–Mo65, W53–Mo65, W53–N94, W56–Mo65 and W56–N85 formed, and Mo65–N85 parted"}, {"state": "the path's end", "is": "a minimum", "energy_eV": -6.15, "lengths_Å": {"C95–H99": 2.68, "H99–W54": 1.96, "C95–W54": 2.24}, "bonded_neighbours_Å": {"W54": "H99 1.96, C95 2.24, 10 W at 2.68 to 3.25", "C95": "H101 1.12, H100 1.14, N94 1.47, W54 2.24, W53 2.37, W58 2.50", "H99": "W50 1.88, W54 1.96, W49 2.00"}, "bader_charges_e": {"W54": 0.3, "C95": -0.18, "H99": -0.49, "sum over the atoms from the gas": -1.88}, "work_function_eV": 2.98, "dipole_e_Å": 1.31, "other_bonds_since_the_reactants": "W49–Mo65, W49–N76, W49–H99, W50–H99, W52–Mo65, W53–Mo65, W53–N94, W53–C95 and 4 more formed"}], "positions_Å": {"the saddle": "W49 3.61 5.08 12.82; W53 6.46 5.19 12.75; W54 5.45 7.75 12.67; W56 7.27 2.59 12.83; Mo65 5.36 3.71 14.85; C66 4.89 2.95 17.33; N67 4.62 2.32 16.05; C68 3.93 1.07 16.21; H69 5.60 2.36 17.93; H70 3.98 3.10 17.92; H71 5.34 3.95 17.20; H72 3.77 0.60 15.24; H73 2.95 1.21 16.70; H74 4.51 0.37 16.84; C75 3.16 5.85 15.94; N76 3.36 4.74 14.98; C77 2.29 3.80 15.36; H78 3.32 5.51 16.97; H79 2.12 6.21 15.86; H80 3.80 6.69 15.75; H81 1.30 4.25 15.19; H82 2.39 2.84 14.81; H83 2.35 3.53 16.42; C84 8.68 2.88 15.54; N85 7.40 2.44 14.96; C86 7.18 1.11 15.56; H87 9.48 2.16 15.24; H88 8.97 3.86 15.19; H89 8.65 2.88 16.64; H90 8.03 0.45 15.32; H91 6.26 0.66 15.19; H92 7.12 1.18 16.66; C93 7.28 5.61 16.01; N94 6.28 5.68 14.92; C95 5.88 7.07 14.87; H96 7.44 4.59 16.34; H97 6.91 6.18 16.87; H98 8.24 6.04 15.69; H99 4.62 7.17 14.17; H100 6.78 7.71 14.78; H101 5.43 7.42 15.81", "the path's end": "W49 3.64 5.10 12.86; W50 2.71 7.74 12.62; W53 6.51 5.19 12.76; W54 5.48 7.77 12.65; W56 7.28 2.58 12.80; W58 8.23 7.74 12.66; Mo65 5.47 3.71 14.86; C66 4.98 2.89 17.34; N67 4.67 2.34 16.03; C68 3.92 1.12 16.15; H69 5.68 2.25 17.90; H70 4.08 3.02 17.95; H71 5.45 3.88 17.27; H72 3.76 0.68 15.16; H73 2.95 1.29 16.63; H74 4.46 0.39 16.77; C75 3.66 6.05 15.94; N76 3.58 4.88 15.05; C77 2.43 4.11 15.56; H78 3.73 5.73 16.99; H79 2.75 6.66 15.84; H80 4.51 6.68 15.71; H81 1.50 4.69 15.42; H82 2.34 3.15 15.05; H83 2.54 3.91 16.64; C84 8.74 2.98 15.47; N85 7.46 2.49 14.95; C86 7.29 1.17 15.58; H87 9.56 2.31 15.14; H88 8.96 3.99 15.13; H89 8.76 2.96 16.57; H90 8.15 0.52 15.31; H91 6.38 0.68 15.25; H92 7.28 1.25 16.67; C93 7.37 5.58 16.18; N94 6.58 5.56 14.94; C95 6.62 6.91 14.38; H96 7.39 4.60 16.66; H97 6.92 6.30 16.87; H98 8.41 5.89 15.99; H99 4.04 6.90 13.64; H100 7.60 7.39 14.69; H101 5.86 7.59 14.86"}, "notes_on_the_results": {"doubts": ["By the path's start, W49–Mo65, W49–N76, W52–Mo65, W53–Mo65, W56–Mo65 and W56–N85 formed, and Mo65–N76 and Mo65–N85 parted too. The energies include that."]}}, {"sort": "scission of its Mo–NMe₂ bond", "equation": "Mo(NMe₂)₄ → Mo(NMe₂)₃* + NMe₂*", "reacting_bonds": {"where_the_path's_search_began": "with the molecule's Mo brought to a W atom bonded to ten W, and its N to a W atom bonded to ten W", "bonds_to_break": ["Mo65–N85"], "pairs_that_the_search_drew_together": ["Mo65–W52", "N85–W56"]}, "outcome": "One saddle was found on the path.", "doubts": ["Some of these results are doubtful; see the notes after them."], "values": [{"quantity": "barrier, from the bound molecule to the highest saddle", "eV": {"r²SCAN+rVV10": 0.05, "optB88-vdW": 0.04, "rev-vdW-DF2": 0.05, "RPBE": -0.04}, "agreement": "The slab's 3 methods with dispersion span 0.01 eV, about a value near zero. RPBE, without dispersion, has the opposite sign to r²SCAN+rVV10."}, {"quantity": "energy of the highest saddle, from the reactants apart", "eV": {"r²SCAN+rVV10": -4.81, "optB88-vdW": -4.17, "rev-vdW-DF2": -4.24, "RPBE": -0.75}, "agreement": "The slab's 3 methods with dispersion agree on the sign, and span 0.64 eV, or 13% of r²SCAN+rVV10's value. RPBE, without dispersion, has the same sign as r²SCAN+rVV10."}, {"quantity": "reaction energy with all the products on the surface, from the reactants apart", "eV": {"r²SCAN+rVV10": -5.64, "optB88-vdW": -4.95, "rev-vdW-DF2": -5.02, "RPBE": -1.64}, "agreement": "The slab's 3 methods with dispersion agree on the sign, and span 0.69 eV, or 12% of r²SCAN+rVV10's value. RPBE, without dispersion, has the same sign as r²SCAN+rVV10."}], "states": [{"state": "the saddle", "is": "a saddle", "energy_eV": -4.81, "lengths_Å": {"Mo65–N85": 2.82, "Mo65–W52": 2.62, "N85–W56": 2.1}, "imaginary_wavenumber_per_cm": 53, "bonded_neighbours_Å": {"W52": "Mo65 2.62, 10 W at 2.70 to 3.24", "W56": "N85 2.10, 10 W at 2.72 to 3.25, Mo65 3.18", "Mo65": "N67 1.97, N94 2.17, N76 2.20, W52 2.62, W53 2.79, W49 2.86, W56 3.18, C66 2.62", "N85": "C86 1.47, C84 1.47, W56 2.10"}, "bader_charges_e": {"W52": 0.03, "W56": 0.43, "Mo65": 1.09, "N85": -1.16, "sum over the atoms from the gas": -1.04}, "work_function_eV": 3.01, "dipole_e_Å": 1.29, "other_bonds_since_the_reactants": "W49–Mo65, W49–N76, W53–Mo65 and W53–N94 formed"}, {"state": "the path's end", "is": "a minimum", "energy_eV": -5.64, "lengths_Å": {"Mo65–N85": 4.17, "Mo65–W52": 2.63, "N85–W56": 2.28}, "bonded_neighbours_Å": {"W52": "Mo65 2.63, 10 W at 2.73 to 3.20", "W56": "N85 2.28, 10 W at 2.69 to 3.23", "Mo65": "N67 1.97, N94 2.09, N76 2.10, W52 2.63, W49 2.69, W53 2.86", "N85": "C86 1.47, C84 1.47, W55 2.18, W56 2.28"}, "bader_charges_e": {"W52": 0.04, "W56": 0.28, "Mo65": 1.07, "N85": -1.19, "sum over the atoms from the gas": -1.11}, "work_function_eV": 2.91, "dipole_e_Å": 1.35, "other_bonds_since_the_reactants": "W49–Mo65, W49–N76, W53–Mo65, W53–N94 and W55–N85 formed"}], "notes_on_the_results": {"doubts": ["At the path's start Mo65–N85 parted already. No saddle was located for that, and one may lie higher.", "By the path's start, W49–Mo65, W49–N76, W53–Mo65 and W56–Mo65 formed, and Mo65–N76 parted too. The energies include that."]}}], "rates": {"about": "Rates are by transition-state theory, from each named method's energies on r²SCAN+rVV10's structures, with a value for each temperature. The spread is the range of the methods' logarithms. rev-vdW-DF2 and optB88-vdW are close kin, so their agreement shows little. Gases are ideal, with their translation, rigid rotation, symmetry number and spin. Calculated vibrations are r²SCAN+rVV10's harmonic ones, of the whole molecule and of the surface's light atoms that it engages. A small imaginary one counts as real, and any under 50 cm⁻¹ is raised to that. Estimated vibrations come from a rule of ours, which turns a gas's rigid motions into soft vibrations and is fitted to calculated ones, so their prefactors are only typical ones. On 919 calculated states, most of them outside that fit, it misses the free energy's thermal part by 12% on average (about 13-fold in a rate at 280 °C), and by far more with bulky ligands, so it's shifted to match a like calculated state where there is one. Every site is taken to cover 0.2 nm², to match the calculated one, to ignore its neighbours and to trap each molecule that strikes it while it's empty. Desorption follows from that by detailed balance. “At once” marks a constant over kT/h, about 10¹³ s⁻¹, where this theory fails and no spread is given. A reaction's rate is how fast an unreacted site is converted for good, if that were its only reaction. A product can fall back until its by-product leaves, or until a further step uses it up, which is assumed to take a second. Only the time that a site spends unreacted is counted, so a rate can exceed that step's. An H atom that splits off an arriving molecule on a metal is assumed not to return. The rate includes the wait for a molecule, so it can't exceed the collisions, and methods that all reach that limit may still differ on the barrier. Tunnelling, other conformers and a weakly bound molecule's free gliding are left out, so the spread isn't the whole error. These are single steps on an ideal face, and not rates of growth.", "celsius": [150, 250, 350, 450], "gas_pressure_Pa": 10, "log10_collisions_with_a_site_per_second": [4.2, 4.1, 4.1, 4.1], "the_whole_molecule": {"vibrations": "calculated", "entropy_of_adsorption_J_per_mol_K_at_250_C_and_1_bar": -288, "desorption": {"log10_prefactor_per_second_at_250_C": 23.0, "arrhenius_activation_energy_eV_at_250_C": {"r²SCAN+rVV10": 4.8, "rev-vdW-DF2": 4.23, "optB88-vdW": 4.15}, "log10_rate_constant_per_second": {"r²SCAN+rVV10": [-34.2, -23.3, -15.9, -10.5], "rev-vdW-DF2": [-27.4, -17.8, -11.2, -6.5], "optB88-vdW": [-26.4, -16.9, -10.6, -5.9], "spread": [7.8, 6.4, 5.3, 4.6]}}, "log10_share_of_sites_taken_if_it_did_not_react": {"r²SCAN+rVV10": [0.0, 0.0, 0.0, 0.0], "rev-vdW-DF2": [0.0, 0.0, 0.0, 0.0], "optB88-vdW": [0.0, 0.0, 0.0, 0.0], "spread": [0.0, 0.0, 0.0, 0.0]}}, "reactions": [{"equation": "Mo(NMe₂)₄ → C₈H₂₃MoN₄* + H*, by C–H scission", "vibrations": "calculated and estimated", "over_its_transition_state_from_the_bound_molecule": {"log10_prefactor_per_second_at_250_C": 13.0, "arrhenius_activation_energy_eV_at_250_C": {"r²SCAN+rVV10": 0.42, "rev-vdW-DF2": 0.41, "optB88-vdW": 0.51}, "log10_rate_constant_per_second": {"r²SCAN+rVV10": [8.0, 9.0, 9.6, 10.1], "rev-vdW-DF2": [8.0, 9.0, 9.6, 10.1], "optB88-vdW": [6.9, 8.1, 8.9, 9.4], "spread": [1.1, 0.9, 0.7, 0.7]}}, "log10_reverse_rate_constant_per_second": {"r²SCAN+rVV10": [-9.3, -5.3, -2.5, -0.6], "rev-vdW-DF2": [-6.9, -3.3, -0.9, 0.9], "optB88-vdW": [-6.4, -3.0, -0.6, 1.1], "spread": [2.9, 2.3, 1.9, 1.7]}, "log10_chance_that_a_colliding_molecule_reacts_before_it_leaves": {"r²SCAN+rVV10": [0.0, 0.0, 0.0, 0.0], "rev-vdW-DF2": [0.0, 0.0, 0.0, 0.0], "optB88-vdW": [0.0, 0.0, 0.0, 0.0], "spread": [0.0, 0.0, 0.0, 0.0]}, "log10_rate_per_site_per_second_if_it_were_the_only_reaction": {"r²SCAN+rVV10": [4.2, 4.1, 4.1, 4.1], "rev-vdW-DF2": [4.2, 4.1, 4.1, 4.1], "optB88-vdW": [4.2, 4.1, 4.1, 4.1], "spread": [0.0, 0.0, 0.0, 0.0]}}, {"equation": "Mo(NMe₂)₄ → Mo(NMe₂)₃* + NMe₂*", "vibrations": "calculated", "over_its_transition_state_from_the_bound_molecule": {"log10_prefactor_per_second_at_250_C": 13.0, "arrhenius_activation_energy_eV_at_250_C": {"r²SCAN+rVV10": 0.05, "rev-vdW-DF2": 0.05, "optB88-vdW": 0.04}, "log10_rate_constant_per_second": {"r²SCAN+rVV10": [12.4, 12.5, 12.6, 12.6], "rev-vdW-DF2": [12.4, 12.5, 12.6, 12.6], "optB88-vdW": [12.5, 12.6, 12.6, 12.7], "spread": [0.1, 0.1, 0.0, 0.1]}}, "log10_reverse_rate_constant_per_second": {"r²SCAN+rVV10": [1.6, 3.6, 4.9, 5.8], "rev-vdW-DF2": [2.2, 4.0, 5.3, 6.2], "optB88-vdW": [2.2, 4.0, 5.3, 6.2], "spread": [0.6, 0.4, 0.4, 0.4]}, "log10_chance_that_a_colliding_molecule_reacts_before_it_leaves": {"r²SCAN+rVV10": [0.0, 0.0, 0.0, 0.0], "rev-vdW-DF2": [0.0, 0.0, 0.0, 0.0], "optB88-vdW": [0.0, 0.0, 0.0, 0.0], "spread": [0.0, 0.0, 0.0, 0.0]}, "log10_rate_per_site_per_second_if_it_were_the_only_reaction": {"r²SCAN+rVV10": [4.2, 4.1, 4.1, 4.1], "rev-vdW-DF2": [4.2, 4.1, 4.1, 4.1], "optB88-vdW": [4.2, 4.1, 4.1, 4.1], "spread": [0.0, 0.0, 0.0, 0.0]}}]}, "notes_on_the_results": {"doubts": ["The bound molecule has a bond far longer than in the gas (Mo–N, by 22%), so it's only loosely called whole.", "The search for poses also met a reacted state (Mo(NMe₂)₄ → MoC₈H₂₂N₄* + H* + H*) at about -6.9 eV in r²SCAN+rVV10, below the bound molecule and every product on the surface that is given. No path to it is given, so the molecule may be held more firmly than these values and rates suggest."]}, "run_times": ["placing of the adsorbate's starts, by geometry alone: 7 s on 4 vCPUs (AMD EPYC).", "relaxations with a learned potential, and not DFT, 2 runs (101 atoms): 1 to 43 s each on one shared H100.", "anneals by molecular dynamics, and relaxations with a learned potential, and not DFT, 3 runs (101 atoms): 16 to 60 s each on one shared H100.", "search for poses with the learned potential PET-MAD-S 1.6.0 and D3 (101 atoms): 991 s on 16 vCPUs (Intel Xeon).", "r²SCAN+rVV10 relaxation, with the learned potential PET-MAD choosing the steps, 8 runs (64 to 101 atoms): 89 to 1,390 s each on 16 vCPUs (AMD EPYC, Intel Xeon).", "r²SCAN+rVV10 single point, with a search for lower electronic states, 9 runs (64 to 101 atoms): 486 to 1,604 s each on 16 vCPUs (AMD EPYC, Intel Xeon).", "r²SCAN+rVV10 relaxation of a molecule in the DFT code, with the learned potential PET-MAD choosing the steps (37 atoms): 150 s on 16 vCPUs (AMD EPYC).", "r²SCAN+rVV10 single point of a molecule in the DFT code, with a search for lower electronic states (37 atoms): 86 s on 16 vCPUs (AMD EPYC).", "search for the step's paths with the learned potential PET-MAD and D3(BJ), 2 runs (101 atoms): 2,097 to 2,707 s each on 16 vCPUs (AMD EPYC).", "r²SCAN+rVV10 search for saddles and their ends in the DFT code, with the learned potential PET-MAD choosing the steps, 2 runs (101 atoms): 6,224 to 11,794 s each on 16 vCPUs (AMD EPYC).", "rev-vdW-DF2 single point of a molecule in the DFT code, with a search for lower electronic states (37 atoms): 50 s on 16 vCPUs (AMD EPYC).", "optB88-vdW single point of a molecule in the DFT code, with a search for lower electronic states (37 atoms): 51 s on 16 vCPUs (AMD EPYC).", "RPBE single point of a molecule in the DFT code, with a search for lower electronic states (37 atoms): 32 s on 16 vCPUs (AMD EPYC).", "rev-vdW-DF2 single point, with a search for lower electronic states, 2 runs (64 to 101 atoms): 253 to 484 s each on 16 vCPUs (AMD EPYC).", "optB88-vdW single point, with a search for lower electronic states, 2 runs (64 to 101 atoms): 310 to 316 s each on 16 vCPUs (AMD EPYC).", "RPBE single point, with a search for lower electronic states, 2 runs (64 to 101 atoms): 242 to 305 s each on 16 vCPUs (AMD EPYC).", "rev-vdW-DF2 single points on 3 structures in the DFT code, with a search for lower electronic states, 2 runs (101 atoms): 1,345 to 1,592 s each on 16 vCPUs (AMD EPYC).", "optB88-vdW single points on 3 structures in the DFT code, with a search for lower electronic states, 2 runs (101 atoms): 1,438 to 1,767 s each on 16 vCPUs (AMD EPYC).", "RPBE single points on 3 structures in the DFT code, with a search for lower electronic states, 2 runs (101 atoms): 1,194 to 1,741 s each on 16 vCPUs (AMD EPYC).", "r²SCAN+rVV10 force constants by finite differences in the DFT code, 10 runs (37 to 101 atoms): 1,641 to 5,994 s each on 16 vCPUs (AMD EPYC, Intel Xeon)."]}